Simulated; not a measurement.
{"material": "amorphous SiO₂/largely crystalline HfO₂ with an oxide layer of 75% Ag and 25% Mo", "family": "dipole layers between amorphous silica and largely crystalline hafnia", "design": {"dopant": "Mo", "codopant": "Ag", "share": 75}, "added_cations_1e14_per_cm2": {"Ag": 5.44, "Mo": 1.81}, "method": "Learned potentials made this structure. NEP89 quenched the two films, and PET-MAD relaxed them, and then, with every mass set to 25 u, melted the middle of the stack at 5000 K, held it at 3200 K for 4.5 ps, cooled it to 1400 K in 9 ps and then to 100 K, and relaxed it. r²SCAN at 500 eV (PAW, Γ point, dipole correction) then relaxed it for up to 12 steps, towards 0.12 eV/Å. Atoms tagged 0 stayed where the potentials put them, and those tagged 2 moved as one body. The undoped stacks' and crystalline oxides' values were calculated beforehand in the DFT code, with the same PAW files. A threshold shift is the vacuum step of a blank, which is the same stack with a layer of HfO₂, less this stack's.", "check_against_measurements": "This method missed its check: for six elements, differences between mean shifts were 0.32 V off, where 0.25 was allowed and predicting no change gives 0.44. That supports a large change's direction, and not its size. The other quantities are unchecked. No measured shift was compared for Ag. No measured shift was compared for Mo.", "limits": "There is no silicon channel, gate metal or fixed charge, and the layer was put at the interface by hand. The potentials have no explicit long-range electrostatics. PET-MAD's energies favour large dipoles more than r²SCAN's do, so it probably exaggerates differences between layers. The slab's free faces can set its gap. The melt's height is fixed by an assumed volume for each oxide, which the added thickness mostly repeats.", "note": "This is one small glass. Its step scatters from glass to glass by 0.6 to 1.2 V, depending on the layer, so only the mean of many is a prediction. A state's shares are as the DFT code divides it among the atoms, and another division would give other shares.", "zero_of_the_shifts": "The blank only adds HfO₂ to HfO₂, which should shift nothing, yet its vacuum step lies 0.26 ± 0.05 V from that of the stack with no layer, for an unknown cause. So the zero of these shifts is unsure by about that much, and those from the blank were mostly more negative than the measured ones.", "threshold_shift_of_all_cells_V": {"mean": -0.892, "standard_error": 0.084, "cells": 124, "mean_from_the_stack_with_no_layer": -0.617}, "r2SCAN": {"vacuum_step_hafnia_less_silica_eV": -1.08, "slab_gap_eV": 1.212, "highest_filled_state_shares": {"O": 0.45, "Si": 0.03, "Hf": 0.0, "Mo": 0.0, "Ag": 0.52}, "lowest_empty_state_shares": {"O": 0.35, "Si": 0.01, "Hf": 0.03, "Mo": 0.59, "Ag": 0.02}, "threshold_shift_V": -0.44, "largest_force_left_eV_per_angstrom": 0.482, "dopants": {"Ag": {"effective_coordination_number": 2.77, "oxygen_bond_angstrom": 2.274, "share_of_its_oxygens_on_Si": 0.38, "share_of_its_oxygens_on_Hf": 0.81}, "Mo": {"effective_coordination_number": 4.6, "oxygen_bond_angstrom": 1.829, "share_of_its_oxygens_on_Si": 0.4, "share_of_its_oxygens_on_Hf": 0.4}}, "Si_O_Si_bridges": 44, "oxygens_on_one_Si": 8, "O_O_bonds": 0}, "structure_from_the_learned_potentials": {"cell_angstrom": [10.5, 10.5, 29.0], "elements": "O Si O Si O O O Si O O Si Si O O Si Si O Si O Si O O O O O O Si O O Si Si O Si O O O O O O O O O Si O Si Si Si Si O O O O O O O O Si Si O O O O Si Si O O Si O O O O Si O O Hf O Hf O O O O O O O Hf Hf O Hf O O O O O O O O O O O Hf O Hf O O O Hf Hf O Hf O Hf O O O O Hf O O O O O Hf Hf Hf O Hf O Hf O O O O O Hf Hf O Hf Hf Hf O Hf O Hf O O Mo Ag Ag O O Ag Ag O O O Ag Ag O O Mo O", "tags": "10011010111001110001011000111001110010000001100101111000100010110011111012112111111111122212211122222221211122212221212122211111222121122221112211111111111111111", "positions_angstrom": [[7.078, 2.289, 11.781], [8.084, 5.656, 6.643], [2.458, 1.23, 7.839], [10.451, 5.715, 14.633], [4.045, 6.095, 9.963], [4.621, 7.228, 5.548], [2.412, 2.968, 9.962], [8.967, 0.831, 7.227], [3.844, 7.29, 12.227], [5.816, 8.132, 10.532], [2.952, 3.285, 11.465], [7.81, 8.662, 6.844], [7.625, 8.585, 8.478], [8.176, 6.556, 10.656], [3.041, 6.317, 11.22], [6.633, 9.245, 9.662], [8.011, 5.58, 8.271], [2.859, 3.557, 5.81], [8.404, 7.239, 6.316], [7.276, 5.58, 11.572], [5.014, 1.647, 7.286], [0.469, 0.67, 10.765], [0.108, 5.142, 13.113], [6.356, 9.006, 6.212], [0.539, 3.223, 8.007], [4.599, 8.04, 8.011], [5.974, 3.072, 10.916], [9.673, 4.57, 10.463], [6.268, 6.407, 12.488], [5.016, 5.669, 5.962], [3.93, 6.607, 8.438], [9.437, 9.049, 10.627], [1.216, 7.407, 9.236], [2.686, 4.866, 11.834], [9.648, 1.973, 6.278], [4.716, 5.544, 7.54], [2.343, 2.481, 12.72], [10.43, 6.488, 8.995], [6.643, 5.344, 5.878], [5.637, 10.237, 8.801], [2.336, 6.854, 8.195], [2.965, 3.714, 7.421], [6.07, 1.26, 8.433], [6.477, 4.565, 10.626], [5.397, 7.708, 12.042], [10.417, 3.417, 6.489], [4.815, 8.59, 6.482], [10.314, 1.144, 12.157], [9.85, 0.458, 8.522], [10.111, 2.744, 12.237], [8.873, 0.523, 12.554], [3.689, 0.092, 13.029], [1.703, 7.078, 10.767], [3.967, 4.629, 5.215], [7.546, 1.38, 7.785], [0.984, 8.976, 9.087], [7.338, 0.737, 12.147], [3.644, 0.997, 6.697], [3.87, 9.921, 6.267], [9.304, 4.615, 6.258], [4.547, 3.077, 11.637], [1.226, 3.705, 5.506], [9.078, 5.807, 9.511], [9.694, 4.267, 12.068], [8.76, 9.914, 6.439], [3.258, 1.998, 5.45], [10.36, 9.989, 9.755], [7.046, 10.316, 10.856], [5.813, 2.357, 9.527], [8.192, 4.694, 12.594], [0.722, 0.577, 13.371], [2.073, 2.758, 8.374], [9.036, 5.412, 15.43], [3.324, 9.177, 21.963], [2.185, 0.8, 17.025], [3.532, 1.346, 18.387], [1.571, 8.063, 22.249], [1.533, 2.49, 20.148], [10.448, 4.193, 18.686], [9.675, 0.058, 19.241], [10.418, 7.356, 14.693], [9.332, 8.942, 17.239], [5.154, 3.011, 20.083], [7.227, 0.169, 16.032], [3.274, 3.084, 19.389], [0.144, 8.777, 18.886], [4.924, 8.065, 20.136], [10.322, 0.15, 23.352], [8.571, 4.248, 23.778], [5.07, 4.247, 23.785], [0.63, 1.82, 17.55], [8.573, 1.442, 23.727], [1.574, 9.502, 23.775], [2.928, 6.602, 17.56], [7.779, 5.326, 19.462], [2.364, 5.047, 19.594], [10.321, 9.178, 21.962], [8.57, 9.5, 23.777], [5.071, 6.69, 23.728], [3.323, 5.397, 23.354], [10.319, 1.4, 21.767], [3.324, 0.147, 23.354], [1.569, 6.692, 23.72], [4.826, 5.54, 15.208], [1.568, 1.443, 23.724], [10.237, 2.055, 19.364], [9.663, 5.693, 19.866], [1.136, 5.137, 15.604], [6.822, 0.148, 23.354], [3.324, 3.928, 21.963], [8.57, 2.812, 22.252], [8.709, 3.073, 20.223], [6.818, 3.929, 21.964], [3.323, 1.401, 21.772], [5.072, 9.498, 23.781], [4.662, 5.216, 17.087], [6.816, 6.651, 21.772], [6.77, 9.3, 18.825], [6.819, 9.179, 21.962], [1.61, 9.607, 17.92], [10.321, 6.65, 21.767], [8.57, 8.063, 22.251], [6.82, 5.397, 23.356], [1.4, 5.138, 17.62], [5.123, 5.9, 18.975], [8.685, 7.304, 16.25], [7.575, 8.268, 14.928], [3.317, 6.837, 19.635], [1.574, 4.25, 23.777], [3.323, 6.651, 21.77], [5.075, 1.441, 23.73], [8.782, 7.67, 20.003], [8.573, 6.689, 23.721], [8.008, 10.431, 17.917], [6.744, 7.272, 19.357], [10.323, 3.926, 21.962], [5.072, 8.061, 22.253], [1.573, 2.812, 22.25], [10.323, 5.398, 23.351], [7.812, 1.87, 18.284], [6.934, 3.441, 19.213], [10.476, 6.681, 18.185], [5.071, 2.81, 22.254], [6.82, 1.403, 21.77], [4.903, 9.408, 15.611], [2.496, 0.861, 13.926], [4.666, 10.262, 19.431], [6.038, 2.135, 15.988], [6.5, 0.608, 13.558], [3.08, 1.93, 15.324], [3.23, 4.233, 14.387], [9.952, 8.299, 12.598], [7.16, 6.929, 17.41], [6.051, 3.808, 17.426], [1.602, 7.92, 20.091], [6.888, 5.093, 14.772], [2.032, 7.952, 15.836], [5.767, 8.796, 13.13], [3.122, 3.908, 17.472], [6.336, 9.61, 14.73], [2.111, 10.135, 15.275]]}, "structure_after_r2SCAN": {"cell_angstrom": [10.5, 10.5, 29.0], "elements": "O Si O Si O O O Si O O Si Si O O Si Si O Si O Si O O O O O O Si O O Si Si O Si O O O O O O O O O Si O Si Si Si Si O O O O O O O O Si Si O O O O Si Si O O Si O O O O Si O O Hf O Hf O O O O O O O Hf Hf O Hf O O O O O O O O O O O Hf O Hf O O O Hf Hf O Hf O Hf O O O O Hf O O O O O Hf Hf Hf O Hf O Hf O O O O O Hf Hf O Hf Hf Hf O Hf O Hf O O Mo Ag Ag O O Ag Ag O O O Ag Ag O O Mo O", "tags": "10011010111001110001011000111001110010000001100101111000100010110011111012112111111111122212211122222221211122212221212122211111222121122221112211111111111111111", "positions_angstrom": [[7.112, 2.334, 11.804], [8.084, 5.656, 6.643], [2.458, 1.23, 7.839], [10.821, 5.703, 14.412], [4.085, 6.12, 9.958], [4.621, 7.228, 5.548], [2.438, 2.977, 9.934], [8.967, 0.831, 7.227], [3.886, 7.227, 12.263], [5.833, 8.196, 10.595], [2.972, 3.266, 11.443], [7.81, 8.662, 6.844], [7.625, 8.585, 8.478], [8.23, 6.56, 10.622], [3.083, 6.291, 11.22], [6.646, 9.264, 9.67], [8.011, 5.58, 8.271], [2.859, 3.557, 5.81], [8.404, 7.239, 6.316], [7.316, 5.648, 11.576], [5.014, 1.647, 7.286], [0.487, 0.601, 10.785], [0.296, 5.055, 12.92], [6.356, 9.006, 6.212], [0.539, 3.223, 8.007], [4.599, 8.04, 8.011], [5.995, 3.095, 10.921], [9.681, 4.501, 10.359], [6.419, 6.55, 12.525], [5.016, 5.669, 5.962], [3.93, 6.607, 8.438], [9.366, 9.065, 10.552], [1.224, 7.403, 9.241], [2.749, 4.835, 11.796], [9.648, 1.973, 6.278], [4.716, 5.544, 7.54], [2.316, 2.362, 12.581], [10.43, 6.488, 8.995], [6.643, 5.344, 5.878], [5.637, 10.237, 8.801], [2.336, 6.854, 8.195], [2.965, 3.714, 7.421], [6.07, 1.26, 8.433], [6.441, 4.62, 10.714], [5.413, 7.752, 12.103], [10.417, 3.417, 6.489], [4.815, 8.59, 6.482], [10.349, 1.097, 12.177], [9.85, 0.458, 8.522], [10.093, 2.688, 12.188], [8.891, 0.501, 12.562], [3.526, -0.046, 12.209], [1.746, 7.067, 10.759], [3.967, 4.629, 5.215], [7.546, 1.38, 7.785], [0.984, 8.976, 9.087], [7.376, 0.773, 12.129], [3.644, 0.997, 6.697], [3.87, 9.921, 6.267], [9.304, 4.615, 6.258], [4.568, 3.016, 11.642], [1.226, 3.705, 5.506], [9.092, 5.782, 9.482], [9.786, 4.226, 11.959], [8.76, 9.914, 6.439], [3.258, 1.998, 5.45], [10.359, 9.986, 9.732], [7.053, 10.374, 10.842], [5.888, 2.392, 9.517], [8.316, 4.74, 12.512], [0.737, 0.531, 13.409], [2.073, 2.758, 8.374], [9.506, 5.297, 15.334], [4.097, 9.008, 21.575], [2.94, 0.425, 16.602], [4.211, 1.159, 17.962], [2.344, 7.894, 21.86], [2.29, 2.315, 19.742], [11.24, 3.917, 18.17], [10.435, -0.176, 18.83], [10.488, 7.318, 14.321], [9.829, 8.525, 16.953], [5.903, 2.76, 19.694], [7.811, -0.058, 15.775], [4.035, 2.93, 18.964], [0.859, 8.479, 18.55], [5.672, 7.886, 19.759], [11.095, -0.019, 22.963], [9.344, 4.079, 23.389], [5.843, 4.078, 23.397], [1.413, 1.458, 17.158], [9.346, 1.273, 23.338], [2.347, 9.333, 23.387], [3.798, 6.469, 17.236], [8.542, 5.161, 18.926], [3.026, 4.887, 19.247], [11.094, 9.008, 21.574], [9.343, 9.33, 23.389], [5.844, 6.521, 23.34], [4.096, 5.228, 22.965], [11.092, 1.231, 21.379], [4.097, -0.022, 22.966], [2.342, 6.522, 23.332], [5.361, 5.344, 14.885], [2.341, 1.274, 23.336], [11.025, 1.865, 18.92], [10.431, 5.325, 19.5], [1.668, 5.382, 15.269], [7.595, -0.021, 22.966], [4.097, 3.759, 21.574], [9.343, 2.643, 21.863], [9.55, 3.049, 19.824], [7.591, 3.76, 21.576], [4.096, 1.232, 21.383], [5.845, 9.329, 23.393], [5.588, 5.268, 16.825], [7.589, 6.482, 21.384], [7.517, 9.068, 18.506], [7.592, 9.01, 21.573], [2.222, 9.234, 17.384], [11.094, 6.481, 21.379], [9.343, 7.894, 21.863], [7.593, 5.228, 22.967], [2.195, 5.007, 17.23], [5.824, 5.557, 18.91], [8.896, 7.209, 15.794], [7.582, 8.119, 14.632], [4.046, 6.633, 19.306], [2.347, 4.08, 23.389], [4.096, 6.482, 21.382], [5.848, 1.272, 23.342], [9.504, 7.42, 19.659], [9.346, 6.52, 23.333], [8.738, 10.215, 17.633], [7.458, 7.031, 19.067], [11.096, 3.757, 21.574], [5.845, 7.892, 21.864], [2.346, 2.643, 21.862], [11.096, 5.228, 22.962], [8.561, 1.669, 17.997], [7.684, 3.265, 18.87], [11.373, 6.423, 18.053], [5.844, 2.641, 21.866], [7.593, 1.234, 21.382], [5.208, 9.608, 15.858], [2.638, 0.619, 13.481], [5.373, 10.084, 19.022], [6.699, 2.069, 15.595], [6.535, 0.618, 13.55], [3.552, 1.568, 14.86], [4.466, 3.468, 14.46], [9.978, 8.233, 12.402], [7.333, 6.659, 17.005], [6.82, 3.656, 17.096], [2.411, 7.856, 19.741], [7.387, 4.596, 14.588], [2.919, 7.652, 15.349], [5.573, 8.853, 13.256], [3.932, 3.825, 17.128], [6.496, 9.598, 14.723], [2.605, 9.792, 14.737]]}, "run_times": ["melt and quench of 2 cells with the learned potential PET-MAD, 64 runs (161 atoms): 1,907 to 6,423 s each on 4 vCPUs (AMD EPYC, Intel Xeon).", "r²SCAN relaxation, 124 runs (161 atoms): 119 to 1,151 s each on 16 vCPUs (AMD EPYC, Intel Xeon).", "HSE06 single point, 4 runs (161 atoms): 482 to 932 s each on 16 vCPUs (AMD EPYC, Intel Xeon)."]}